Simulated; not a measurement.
{"formula": "C5H4N2O5Pb", "space_group": "P2_1/c", "property": "surface energy and band edges", "of": {"face": "(0 0 1)", "termination": "H (out of PbH2O), with H (out of PbH2O) at 0.52 Å, O (out of CO2N) at 0.76 Å, H (out of CHON) at 1.56 Å, CON (out of CHON) at 1.88 Å, C3O at 2.22 Å, CON (out of CO2N) at 2.62 Å, H at 2.75 Å, PbHO (out of PbH2O) at 2.99 Å, PbHO (out of PbH2O) at 3.38 Å and H at 3.60 Å beneath it as cut"}, "method": {"name": "r²SCAN+rVV10 on a slab, with HSE06 for the band edges that are marked so", "program": "dft", "known_error": "In our tests on ten faces, ionisation energies were on average 0.4 eV off in HSE06 and 0.8 in r²SCAN, and up to 1.1 and 1.7 too low (MgO), and seven faces' affinities 0.3 and 0.4 eV off on average, and up to 0.9 and 1.2; the surface energy is untested."}, "notes": ["Layers, chains or molecules can stay where the learned potential left them, with forces under the limit, so the outer atoms' moves are unsure.", "The cut isn't flat, but goes round some atoms.", "The slab is bare and stoichiometric. A learned potential (PET-OMat) chose its cut and starting positions, from which r²SCAN+rVV10 relaxed it, with its middle held. A reconstruction may have been missed.", "The remaining notes are on the crystal's structure and ground state.", "Another structure of this formula may hold other molecules, as an isomer does, and then isn't a form of the same compound.", "The gap in r²SCAN+rVV10 is typically 20 to 30% too narrow, by our tests."], "structure": {"cell": {"a": 6.99, "b": 16.444, "c": 6.324, "beta": 111.05}, "sites": [["Pb", "4e", 0.2238, 0.0694, 0.4686], ["C", "4e", 0.0791, 0.7486, 0.7792], ["C", "4e", 0.2373, 0.6126, 0.8464], ["C", "4e", 0.2535, 0.6299, 0.3346], ["C", "4e", 0.2556, 0.7013, 0.8458], ["C", "4e", 0.449, 0.7424, 0.9114], ["O", "4e", 0.0601, 0.5808, 0.7923], ["O", "4e", 0.2447, 0.0717, 0.0917], ["O", "4e", 0.2595, 0.5542, 0.3297], ["O", "4e", 0.3754, 0.2127, 0.526], ["O", "4e", 0.3946, 0.5674, 0.9037], ["N", "4e", 0.0723, 0.6707, 0.2719], ["N", "4e", 0.4324, 0.6738, 0.4019], ["H", "4e", 0.0693, 0.2188, 0.7739], ["H", "4e", 0.1151, 0.0824, 0.9623], ["H", "4e", 0.2867, 0.019, 0.0495], ["H", "4e", 0.4357, 0.1409, 0.072]], "relaxed_in": "r²SCAN+rVV10", "starting_structure": "a measured one from the Crystallography Open Database", "slab": {"atoms": 204, "thickness_A": 17.7, "surface_cell": {"a": 6.99, "b": 16.44, "gamma": 90.0}}}, "values": {"surface_energy_J_per_m2": 0.38, "ionisation_energy_eV": 5.84, "electron_affinity_eV": 2.81, "ionisation_energy_hse06_eV": 6.29, "electron_affinity_hse06_eV": 2.45, "gap_at_face_eV": 3.03, "tensile_surface_stress_averaged_over_directions_N_per_m": 0.3, "outer_atoms_move_out_from_slab_middle_A": {"H": -0.18}}, "ground_state": {"method": "r²SCAN+rVV10", "program": "dft", "energy_above_hull_meV_per_atom": 95, "magnetic_order": "none"}, "notes_on_the_results": {"notes": ["The cut breaks 1.7 Pb–N (2.67 Å) bonds per nm², besides 1.7 Pb–O (3.00 Å) contacts and 7.0 H···O (1.64 to 1.80 Å) hydrogen bonds, for the two new faces together.", "The values leave out spin–orbit coupling, which takes the crystal's gap from 3.03 to 3.01 eV, and can move both band edges.", "Another cut of this face gives 0.34 J/m².", "The remaining notes are on the crystal's structure and ground state.", "Another structure of this formula, a measured one (COD 2015677) in space group P2_1/c too but with its atoms arranged differently, lies 26 meV per atom above the crystal."]}, "run_times": {"this_property": ["The learned potential PET-OMat, first guess at the structure, which DFT may not use (68 atoms): 21 s on 4 vCPUs (AMD EPYC).", "The learned potential PET-OMat, screening and relaxations of candidate slabs, 6 runs: from 9 s (at most 128 atoms) to 16 min (at most 200 atoms, 5 faces) on 16 vCPUs, summing to 40 min.", "r²SCAN+rVV10 relaxation in a fixed cell, 8 runs (3 k-points, cell with vacuum): from 99 s (136 atoms, 13 steps) to 3.7 min (204 atoms, 11 steps) on 16 vCPUs (Intel Xeon), summing to 24 min.", "r²SCAN+rVV10 single point, 15 runs: from 21 s (68 atoms, 30 k-points) to 3.0 min (204 atoms, 6 k-points, cell with vacuum) on 16 vCPUs (Intel Xeon), summing to 20 min.", "r²SCAN+rVV10 single point with band energies, 6 runs: from 9 s (68 atoms, 10 k-points, bands at 1 k-point) to 8.0 min (204 atoms, 6 k-points, bands at 14 k-points, cell with vacuum) on 16 vCPUs (Intel Xeon), summing to 24 min.", "HSE06 single point with band energies (68 atoms, 10 k-points, bands at 2 k-points): 26 s on 32 vCPUs (AMD EPYC).", "HSE06 single point, 4 runs (136 atoms, 2 k-points, cell with vacuum): 1.8 to 3.5 min each on 16 vCPUs (Intel Xeon), summing to 11 min.", "Together these used 32 vCPU-hours.", "These runs were for 4 cuts of its faces together."]}}